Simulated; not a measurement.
{"formula": "Li2ScNpSe4", "space_group": "P2/m", "property": "refractive index and optical absorption", "method": {"name": "r²SCAN by independent particles, moved to HSE06's gap, without excitons, local fields, phonons or spin–orbit coupling", "program": "dft", "known_error": "In our test on PbTe, whose gap spin–orbit coupling nearly closes, this method falsely made it a solar cell of 28% efficiency."}, "notes": ["Spin–orbit coupling, which is left out, splits a partly filled f shell, and may change the gap and this spectrum markedly.", "The onsets share the error of HSE06's gap. We have no test on such magnets, and in our tests on four magnetic dioxides of actinides HSE06 missed the measured gap by 0.3 eV on average.", "The remaining notes are on the crystal's structure and ground state.", "A partly filled 5f shell has several states in r²SCAN, and a calculation can end in one that is up to 0.1 eV per atom above the lowest, with another gap and another ranking of the magnetic orders.", "The ground state's moments on neptunium are the spins alone, without the orbital moments that spin–orbit coupling brings. The real moments on neptunium, and their order, may be quite different, or they may vanish.", "r²SCAN puts the filled 5f levels of neptunium too high and the empty ones too low, so the real gap may be much wider than r²SCAN's.", "With spin–orbit coupling a gap in r²SCAN is usually too narrow, so it needn't be nearer the real one than the gap without.", "r²SCAN can choose the wrong magnetic order, or give one to a crystal that really has none."], "caution": "Some of these results are doubtful; see the notes after them.", "structure": {"cell": {"a": 6.868, "b": 4.02, "c": 6.979, "beta": 109.71}, "sites": [["Li", "1a", 0, 0, 0], ["Li", "1f", 0, 0.5, 0.5], ["Sc", "1e", 0.5, 0.5, 0], ["Np", "1g", 0.5, 0, 0.5], ["Se", "2m", 0.2553, 0, 0.7672], ["Se", "2n", 0.2466, 0.5, 0.231]], "relaxed_in": "r²SCAN", "starting_structure": "a calculated one from the Alexandria database"}, "values": {"refractive_index_at_long_wavelengths": 2.74, "electronic_permittivity": 7.52, "refractive_index_at_589_nm": 3.04, "refractive_index_at_589_nm_by_polarisation": {"nearly perpendicular to the bc plane": 2.56, "at 7° from c": 3.11, "along b": 3.47}, "birefringence_at_long_wavelengths": 0.505, "birefringence_at_589_nm": 0.909, "abbe_number": null, "onset_of_direct_absorption_at_1_per_μm_eV": 1.09, "onset_above_band_gap_eV": 0.14, "onset_of_direct_absorption_at_10_per_μm_eV": 1.94, "direct_absorption_at_589_nm_per_μm": 21, "efficiency_of_an_ideal_solar_cell_0.5_μm_thick_by_direct_absorption_percent": 26.1}, "ground_state": {"method": "r²SCAN", "program": "dft", "energy_above_hull_meV_per_atom": 28, "magnetic_order": "ferromagnetic", "kind_of_order_is_decided_in_this_method": false}, "notes_on_the_results": {"notes": ["Spin–orbit coupling takes much of r²SCAN's gap, so this spectrum, which lacks it, may be far from the real one.", "Every transition is moved up by 0.78 eV, which makes the least direct gap 1.08 eV, as in HSE06. The band gap in HSE06 is 0.94 eV, and without phonons nothing is absorbed between the two.", "The transition across r²SCAN's least direct gap, at Γ, is weak: its Kane energy 2|p|²/m is 0.44 eV, as a mean over polarisations. The first transition at that point whose mean Kane energy is 1 eV or more lies 2.64 eV higher.", "Some polarisation reaches 1 per μm at 1.08 eV, and at 1.68 eV all of them do, a spread of 0.60 eV. The first polarisation lies along b and the last at 9° from a, 90° apart.", "Up to 8 eV, the mean ε₂, smoothed by 0.1 eV, has peaks of 4.7 at 2.1 eV, 8.9 at 3.9 eV and 7.1 at 5.6 eV.", "Light of 589 nm lies above the direct gap, so the index there is the real part of a complex one, which we haven't tested and which can change fast with the wavelength. The mean index doesn't rise from 656 nm to 486, where it is 3.07 and 2.32, so it has no Abbe number.", "Sunlight (AM1.5G) offers 51.2 mA/cm² above the band gap of 0.94 eV, of which a film 500 nm thick on a mirror, with no reflection at its front, absorbs 43.4 by direct transitions. With only the radiative loss of a perfect absorber with that gap, a film's efficiency would be 26.1%. That is as uncertain as the absorption near the edge.", "The shift exceeds the gap that it corrects, so the strength of the absorption near the edge is uncertain. Where that absorption is strong, the index is uncertain too, even at long wavelengths. In a magnet one shift for all transitions is crude, and those within an ion's own shell, which colour many such crystals, are missing. With Np, spin–orbit coupling could lower the edge by anything from almost nothing to about 1.2 eV, and no value from this spectrum is corrected for that. If p, d or f levels of Np form a band edge, spin–orbit coupling mixes them, which can brighten a weak or forbidden transition, though not one that parity forbids, and can shrink the spread between polarisations. r²SCAN misplaces the f levels of Np, so the transitions from or to them are unreliable.", "The remaining notes are on the crystal's structure and ground state.", "The magnetic order is undecided, since the lowest states are too close to rank with confidence.", "The gap depends on the order: in r²SCAN and on the same k-points, another state, with opposed spins and no net moment, has a gap that is 0.15 eV wider."]}, "run_times": {"this_property": ["HSE06 single point with band energies, 2 runs (8 atoms, 45 k-points, bands at 7 k-points, spin-polarised): 4.3 to 4.5 min each on 16 vCPUs (Intel Xeon).", "PBEsol+U single point, 2 runs (8 atoms, 18 k-points, spin-polarised): 4 to 88 s each on 4 vCPUs.", "PBEsol+U search for the lowest filling of the orbitals (8 atoms, 18 k-points, spin-polarised, light settings): 78 s on 4 vCPUs (Intel Xeon).", "r²SCAN single point with independent-particle optics, 2 runs (8 atoms, 240 k-points, spin-polarised): 45 s (1 k-point for the optics, 28 empty bands) and 6.0 min (52 empty bands, k·p interpolation between the k-points) on 16 vCPUs (Intel Xeon).", "Together these used 4.3 vCPU-hours."]}}